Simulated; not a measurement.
{"formula": "HfNbSi2P2", "space_group": "P4mm", "property": "orbital make-up of the electronic states", "method": {"name": "r²SCAN, with Löwdin's projections of the states", "program": "our DFT code", "known_error": "In our tests on 61 crystals, our DFT code and VASP agreed within 0.05 eV on a centre and 1 point on a share nine times in ten, but another choice of orbitals often changes a share by 10 to 60% of itself, and typically moves a centre by 0.1 eV, or by 0.3 for an early metal's d and 0.7 for a metal's p."}, "notes": ["Our DFT code projects the states on free atoms' orbitals, made orthogonal by Löwdin's method, and our own script averages over energy, so counts and shares are approximate.", "A shell's centre is the mean energy of the middle 80% of its filled states, over all its element's atoms, and its marks are the means around their 10% and 90% points. Its count includes its share of the bonds, so a formally empty shell has one too.", "Energies are from the Fermi level, and states are counted down to −17 eV. A shell may have gaps between its marks, so its centre is a mean and needn't be a level. Weight in a distant band can pull a mark far out, and the centre too.", "Densities of states are of both spins, and are converged to about 5%, except beside narrow peaks and in dips. Those at the Fermi level are averaged over about 0.1 eV, so beside a steep edge they take in its tail.", "The rest of the states lies in shells that aren't named, such as most elements' outer s, or in no orbital, as between the atoms. Most metals' empty p shells aren't projected on, so their neighbours' counts and shares take in part of that weight.", "These states are calculated without spin–orbit coupling, which would split Hf 5d."], "values": {"filled_shells": {"Hf 5d": {"electrons_per_atom": 3.2, "centre_eV": -3.1, "lower_mark_eV": null, "upper_mark_eV": -0.9}, "Nb 4d": {"electrons_per_atom": 4.3, "centre_eV": -3.1, "lower_mark_eV": null, "upper_mark_eV": -1.0}, "Si 3p": {"electrons_per_atom": 2.8, "centre_eV": null, "lower_mark_eV": null, "upper_mark_eV": -1.4}, "P 3p": {"electrons_per_atom": 3.5, "centre_eV": -3.29, "lower_mark_eV": -6.1, "upper_mark_eV": -1.3}}, "states_at_the_fermi_level_per_eV_per_atom": 0.23, "mean_states_per_eV_per_atom_in_ranges_from_the_fermi_level": {"−1.5 to 0 eV": 0.35, "−0.3 to 0 eV": 0.23, "0 to 0.3 eV": 0.22, "0 to 1.5 eV": 0.25}, "shares_at_the_fermi_level_percent": {"Nb 4d": 28, "P 3p": 25, "Hf 5d": 22, "Si 3p": 16, "the rest": 9}, "states_at_the_fermi_level_per_eV_per_atom_of_its_element": {"Hf 5d": 0.31, "Nb 4d": 0.39, "Si 3p": 0.11, "P 3p": 0.17}}, "structure": {"cell": {"a": 3.466, "c": 7.946}, "sites": [["Hf", "1a", 0, 0, 0], ["Nb", "1b", 0.5, 0.5, 0.4623], ["Si", "2c", 0.5, 0, 0.7228], ["P", "1a", 0, 0, 0.3408], ["P", "1b", 0.5, 0.5, 0.125]], "relaxed_in": "r²SCAN", "starting_structure": "a calculated one from the Open Quantum Materials Database"}, "ground_state": {"method": "r²SCAN", "program": "our DFT code", "energy_above_hull_meV_per_atom": 78, "magnetic_order": "none"}, "notes_on_the_results": {"notes": ["Part of Si 3p lies far down, among the s bands, which pull its lower mark down to −9.6 eV, and can pull its centre too, which comes out at −4.22 eV, so neither is given as a value.", "Part of Hf 5d lies far down, among the s bands, which pull its lower mark down to −9.0 eV, so that isn't given as a value.", "Part of Nb 4d lies far down, among the s bands, which pull its lower mark down to −8.0 eV, so that isn't given as a value.", "Within 1.5 eV of the Fermi level the density of states, per eV and atom and averaged over about 0.1 eV, is highest (0.66) at the lower end of that range. Within 1.5 eV of the Fermi level it is lowest (0.19) at +1.15 eV."]}, "run_times": {"this_property": ["Our DFT code, r²SCAN single point with density of states (6 atoms, 500 k-points, 3,249-point k-mesh for the density of states): 42 s on 4 vCPUs (AMD EPYC)."]}}